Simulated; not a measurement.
{"formula": "Y2CuAuAl6", "space_group": "P4mm", "property": "optical response and colour of a metal", "method": {"name": "r²SCAN", "program": "dft", "known_error": "In our tests on 21 metals, its reflectance near 633 nm missed the measured one by 4 percentage points in the median, but by 19 to 28 in copper, TiN and AuAl₂, and in an earlier test by 38 in VN."}, "notes": ["The spectrum is that of independent particles, without local fields or spin–orbit coupling. The free electrons' damping isn't calculated, but taken as 0.1 eV. The transitions between bands are smeared by 0.1 eV, and their lifetimes, which would smooth peaks and dips, are left out.", "A reflectance is a flat surface's at normal incidence, and the colour is that of its mirror reflection in daylight. They and ε are means over polarisations. The film is free-standing and has that mean ε, and the sunlight is AM1.5G. The sphere is far smaller than the wavelength, and a value for a range is a mean over photon energy. The dip is the lowest clear local minimum from 390 to 750 nm, and its place is only rough.", "The lowest plasmon is taken as the first energy at which ε₁ rises through zero with an ε₂ under 2, or under 5 if that zero is sharp. The strongest peak of energy loss can lie far higher. Over 8 eV ε₁ often grazes zero, so the plasmon can be many eV wide, and another zero could have counted. Its energy hasn't been tested against measurement."], "values": {"unscreened_plasma_energy_of_free_electrons_eV": 4.28, "least_unscreened_plasma_energy_over_polarisations_eV": 3.4, "polarisation_of_plasmon_and_onset": "across c", "lowest_plasmon_eV": 14.12, "interband_onset_eV": null, "reflectance_percent": {"450 nm": 56, "550 nm": 58, "633 nm": 59, "650 nm": 59}, "permittivity_at_633_nm": {"ε1": -0.18, "ε2": 28}, "dip_in_reflectance": {"wavelength_nm": 440, "reflectance_percent": 56}, "interband_ε2": {"0.5 eV": 30, "0.75 eV": 49, "1 eV": 29, "1.25 eV": 32, "1.5 eV": 32, "2 eV": 27, "3 eV": 18, "5 eV": 6.7}, "plasmonic_quality_−ε1/ε2_at_633_nm": 0.01, "colour_CIELAB": {"L*": 81, "a*": 0, "b*": 2, "C*": 2}, "sunlight_absorbed_by_an_opaque_piece_percent": 40, "daylight_through_a_10_nm_film_percent": 17, "width_of_hyperbolic_range_eV": 0.0, "absorption_of_a_small_sphere_in_water_um2_per_um3": {"400 to 700 nm": 12, "700 to 1350 nm": 4.4}, "mean_interband_ε2_from_800_to_2500_nm": 37}, "structure": {"cell": {"a": 4.148, "c": 10.906}, "sites": [["Y", "1a", 0, 0, 0], ["Y", "1b", 0.5, 0.5, 0.4854], ["Cu", "1a", 0, 0, 0.3635], ["Au", "1b", 0.5, 0.5, 0.8676], ["Al", "1a", 0, 0, 0.578], ["Al", "1b", 0.5, 0.5, 0.092], ["Al", "2c", 0.5, 0, 0.2456], ["Al", "2c", 0.5, 0, 0.732]], "relaxed_in": "r²SCAN", "starting_structure": "a guess, made by putting other elements into another crystal's structure, and relaxing or resizing it with learned potentials"}, "ground_state": {"method": "r²SCAN", "program": "dft", "energy_above_hull_meV_per_atom": 1, "magnetic_order": "none"}, "notes_on_the_results": {"notes": ["The free electrons' plasma energy is 4.28 eV (4.7 across c and 3.4 along c). The plasmon is given for light polarised across c, where the crystal conducts best. That polarisation's ε₁ first rises through zero at 0.86 eV, but with an ε₂ of 34 that is too damped to count as a plasmon. The lowest zero that is sharp, or has little loss, is the plasmon at 14.12 eV.", "Up to 8 eV, the mean ε₂ of the transitions between bands has local peaks of 61 at 0.7 eV and 36 at 1.4 eV. For light polarised across c, the ε₂ of the transitions between bands is already over 1 at 0.3 eV, the lowest energy that is looked at, so no onset is given. A clear window, in which it stays under 1 just above the plasmon, is looked for only where the plasmon lies under 5 eV.", "At 633 nm, by axis, ε is −0.56 + 31i across c and 0.57 + 22i along c. Depending on the polarisation, it reflects 61% across c and 55% along c, a contrast of 6 points.", "The absorption of a small sphere of it in water has no strong, clear peak between 0.5 and 5 eV, but rises to 70 μm² per μm³ by 5 eV. The sphere's plasmon needs ε₁ near −3.5 and a small ε₂.", "From 1.94 eV to 2.47 eV, ε₁ is negative for one polarisation and positive for another, and that is the widest of several such stretches. But to count as hyperbolic it has to be larger in size than ε₂ in both, and no such range is 0.05 eV wide. Within that stretch it comes nearest at 2.32 eV, where ε is −4.6 + 24i across c and 0.90 + 21i along c."]}, "run_times": {"this_property": ["r²SCAN single point with independent-particle optics (10 atoms, 324 k-points, 162-point k-mesh for the optics, 105 bands, k·p interpolation between the k-points): 65 s on 4 vCPUs (AMD EPYC)."]}}